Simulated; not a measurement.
{"material": "amorphous Ga₂₉Sb₁₈Se₂₉S₂₄", "nominal_atomic_percent": {"Ga": 29.0, "S": 24.0, "Sb": 18.0, "Se": 29.0}, "how_its_cells_were_made": "A learned potential (a NEP) cooled 6 melts of about 100 atoms (starting temperature 1200 K) at 0.7 K/ps, under 0.3 GPa, and another, PET-MAD, annealed them. VASP, in r²SCAN+rVV10 without spin, then relaxed each glass's atoms and volume at 0 K. The melts were cooled under a load, which was chosen to bring six trial glasses near their measured densities. So fast a quench leaves more disorder than a real glass has, and the composition may really crystallise or unmix.", "cell": "Number 6 of 6. One cell's values scatter about the glass's.", "atoms_in_the_cell": {"Ga": 30, "S": 25, "Sb": 18, "Se": 30}, "structure": {"method": "A learned potential's quench, last relaxed in r²SCAN+rVV10 by our DFT code.", "cubic_cell_side_angstrom": 13.978, "positions_angstrom": {"Ga": [[0.85, 12.71, 13.17], [8.64, 6.63, 2.69], [0.08, 0.09, 5.42], [3.36, 6.61, 8.96], [3.06, 5.77, 13.12], [0.0, 11.91, 8.98], [11.67, 2.22, 11.07], [8.18, 0.9, 10.69], [1.6, 3.32, 5.08], [3.53, 8.91, 10.99], [6.91, 8.42, 5.18], [3.79, 3.13, 2.17], [9.08, 8.93, 7.75], [0.58, 1.56, 1.98], [9.87, 4.93, 13.55], [3.19, 2.0, 12.75], [12.3, 6.94, 3.57], [1.64, 9.15, 13.95], [1.04, 3.86, 10.61], [10.87, 12.51, 6.94], [11.76, 9.09, 10.11], [4.04, 5.82, 5.27], [12.0, 10.54, 13.74], [9.75, 5.46, 5.81], [3.52, 0.24, 3.86], [0.37, 6.9, 11.21], [10.75, 12.57, 10.79], [11.76, 4.13, 2.66], [4.43, 11.9, 13.24], [12.05, 8.94, 6.5]], "S": [[10.25, 10.37, 6.31], [12.01, 13.09, 8.86], [9.05, 13.88, 7.08], [3.13, 3.06, 10.76], [3.22, 8.9, 8.78], [10.34, 8.06, 3.28], [9.92, 10.14, 0.49], [12.99, 12.43, 0.61], [4.38, 1.0, 1.94], [8.76, 3.58, 6.62], [2.41, 11.37, 0.34], [7.81, 6.29, 4.81], [11.77, 5.03, 4.85], [4.12, 3.79, 13.95], [11.58, 0.18, 12.29], [1.27, 8.98, 11.7], [4.17, 6.67, 11.3], [5.88, 12.2, 0.99], [6.97, 7.08, 1.25], [12.05, 6.96, 10.89], [13.44, 9.02, 0.81], [4.46, 0.1, 12.12], [1.6, 3.46, 2.71], [6.94, 9.05, 7.3], [12.24, 10.87, 11.52]], "Sb": [[10.34, 10.71, 2.84], [3.28, 11.1, 6.66], [3.92, 0.29, 9.6], [10.46, 7.43, 12.89], [13.37, 10.75, 2.72], [7.15, 0.92, 4.02], [5.86, 2.85, 5.71], [7.52, 4.51, 12.59], [5.44, 12.05, 8.39], [8.76, 5.0, 10.03], [6.0, 4.14, 9.84], [5.41, 5.83, 7.54], [7.85, 7.24, 11.59], [9.66, 1.63, 5.35], [6.9, 12.65, 5.84], [5.6, 8.94, 2.04], [10.35, 1.39, 0.22], [7.99, 12.57, 13.79]], "Se": [[13.49, 9.49, 8.44], [3.42, 1.73, 5.79], [12.2, 1.77, 2.49], [9.4, 4.37, 2.02], [10.66, 7.07, 7.44], [9.88, 2.09, 9.57], [1.01, 5.87, 9.12], [13.61, 8.58, 4.74], [12.11, 12.82, 4.95], [6.31, 1.59, 9.12], [13.59, 2.25, 9.74], [9.48, 9.56, 9.96], [11.8, 3.56, 13.06], [7.42, 10.08, 3.52], [13.11, 5.79, 1.7], [1.45, 13.01, 7.28], [13.68, 2.3, 6.03], [8.43, 12.53, 10.39], [1.7, 5.63, 5.46], [1.24, 13.61, 3.32], [1.48, 12.43, 10.81], [0.76, 5.09, 12.76], [7.72, 1.25, 13.07], [2.92, 7.39, 0.94], [4.44, 12.07, 4.42], [4.59, 8.15, 4.49], [5.27, 10.23, 11.84], [9.4, 13.34, 1.9], [5.29, 4.4, 3.6], [1.01, 1.2, 13.56]]}}, "density": {"method": "The volume that VASP's r²SCAN+rVV10 gave after the learned potential's quench.", "known_error": "It was about 4% under the measured density in 32 chalcogenide glasses and films.", "g_per_cm3": 4.53}, "thermal_conductivity": {"method": "Calculated by the harmonic theory of Allen and Feldman, in r²SCAN+rVV10 without spin, by our plane-wave PAW DFT code. That relaxed the cell's atoms again at its volume, to 0.003 eV/Å, and found its force constants by perturbation theory, at 420 eV and Γ. They were interpolated to 4×4×4 wavevectors, with the long-ranged forces of the Born charges. A mode's diffusivity sums its couplings to the others by the heat flux, and we gave that sum's delta function a Gaussian's standard deviation of 0.47 meV, which is four spacings of the lower half of the modes. The modes have Bose–Einstein statistics, and the structure is frozen at every temperature. Anharmonicity, the long free paths of sound waves, any electrons' heat and a film's interfaces are left out.", "known_error": "It usually reads low, and it failed its check on changes. For about 35 chalcogenide glasses and films at room temperature, it gave a median of about 0.75 of the measured value, and 0.6 to 1.15 for eight in ten. Most bulk selenides read about 0.7, as did Ge₂Sb₂Te₅, the best-measured film, while one laboratory's films and two Te-rich glasses mostly read high. It followed the changes among bulk Ge–Ga–Se glasses, but among like tellurides it did worse than assuming none. Other temperatures are unchecked, and many such glasses soften or crystallise below 600 K.", "at_300_k_w_per_m_k": 0.195, "along_x_y_and_z_at_300_k_w_per_m_k": [0.181, 0.22, 0.184], "by_temperature_w_per_m_k": {"100 K": 0.164, "150 K": 0.181, "200 K": 0.188, "250 K": 0.192, "300 K": 0.195, "400 K": 0.197, "500 K": 0.199, "600 K": 0.199}}, "dielectric_response": {"method": "Perturbation theory in r²SCAN+rVV10 by our DFT code, on one shifted k-point, with the ions' part from the harmonic modes at Γ. One soft mode can dominate that part in a cell.", "known_error": "These weren't checked against measurements, and defect levels in a quenched cell's gap can inflate them. In 99 chalcogenide cells the electronic constant was a median 6% above that of a method in VASP, and the static one 9%.", "electronic_dielectric_constant": 8.5, "static_dielectric_constant": 16.0, "mean_born_charges_e": {"Ga": 2.64, "S": -2.07, "Sb": 1.64, "Se": -1.89}}, "run_times": ["r²SCAN+rVV10 relaxation, perturbation theory with a field and Allen–Feldman sums in our DFT code (103 atoms): 3,322 s on 16 vCPUs (AMD EPYC)."]}